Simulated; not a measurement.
{"formula": "MnIn2Cl4", "space_group": "Pbam", "property": "effective masses", "method": {"name": "r²SCAN+U+rVV10 without spin–orbit coupling or phonons, as the bare bands' conductivity masses, averaged over each edge's carriers at 300 K", "program": "The DFT code and BoltzTraP2 26.3.1", "known_error": "We have no test on magnets, whose masses depend strongly on the functional and the U."}, "notes": ["A carrier's mass is the harmonic mean over directions.", "The distance to the next band is the least at one k-point, among the states within 0.1 eV of the edge.", "Spin–orbit coupling on its heavy atoms can change the masses markedly.", "The moments are held in their order, which a real crystal may have lost at 300 K. Another order, even of nearly the same energy, can halve or double a heavy mass.", "These masses can depend strongly on the U, and with the same U two codes differed by a quarter in one of our tests. Real carriers in such a crystal may hop as small polarons, which are left out.", "Coordinates of k are in the reciprocal axes of the conventional cell.", "The remaining notes are on the crystal's structure and ground state.", "In our tests on five chlorides and bromides, the gap in r²SCAN with a U was up to 1.5 eV too narrow.", "r²SCAN+U+rVV10 can choose the wrong magnetic order, or give one to a crystal that really has none."], "values": {"electron_mass_mₑ": 0.48, "electron_masses_by_direction_mₑ": {"along c": 0.2, "along a": 1.1, "along b": 2.2}, "electron_density_of_states_mass_mₑ": 0.8, "effective_density_of_conduction_states_at_300_K_per_cm3": 1.8e+19, "conduction_bottom_at": "zone-boundary point k = (0, 0, 0.5)", "distance_to_the_next_conduction_band_of_its_spin_eV": 0.12, "hole_mass_mₑ": 0.44, "hole_masses_by_direction_mₑ": {"along c": 0.32, "along a": 0.42, "along b": 0.76}, "hole_density_of_states_mass_mₑ": 0.45, "effective_density_of_valence_states_at_300_K_per_cm3": 7.5e+18, "valence_top_at": "zone-boundary point k = (0, 0, 0.5)", "distance_to_the_next_valence_band_of_its_spin_eV": 0.54}, "structure": {"cell": {"a": 8.559, "b": 11.319, "c": 3.797}, "sites": [["Mn", "2a", 0, 0, 0], ["In", "4h", 0.0699, 0.332, 0.5], ["Cl", "4g", 0.1451, 0.8083, 0], ["Cl", "4h", 0.1713, 0.0808, 0.5]], "relaxed_in": "r²SCAN+U+rVV10 (U = 1.7 eV on Mn)", "starting_structure": "a calculated one from the Alexandria database"}, "ground_state": {"method": "r²SCAN+U+rVV10", "program": "dft", "energy_above_hull_meV_per_atom": 8, "magnetic_order": "antiferromagnetic"}, "run_times": {"this_property": ["r²SCAN+U+rVV10 single point with band energies, 6 runs (14 atoms, 120 k-points, spin-polarised): from 21 s (bands at 253 k-points) to 48 s (bands at 164 k-points) on 16 vCPUs, summing to 3.0 min.", "BoltzTraP2, band interpolation and Boltzmann transport (14 atoms, 8 bands, 686 irreducible k-points): 20 s on 4 vCPUs (AMD EPYC).", "Together these used 49 vCPU-minutes."]}}